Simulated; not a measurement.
{"title": "A matched pair for the selective deposition of Ru: Ru(tmm)(CO)₃, with BuSH as the inhibitor, on Ru(0001) and on SnO₂", "precursor": "Ru(tmm)(CO)₃ [tricarbonyl(trimethylenemethane)ruthenium]", "inhibitor": "BuSH [butanethiol]", "co-reactant": "H₂ [hydrogen]", "series": ["Selective deposition: Ru(tmm)(CO)₃ [tricarbonyl(trimethylenemethane)ruthenium], after BuSH [butanethiol], on two surfaces. The first is bare Ru(0001), and the second is each member in turn"], "method": "Plane-wave PAW DFT, on periodic slabs. Learned potentials quenched any glass and proposed the poses and paths, and r²SCAN+rVV10 refined the lowest, so it gives the structures, bond lengths and charges. The other functionals' energies are single points on those structures, with hybrids only where the slab has a gap. A lower pose or path may exist, and only a few sorts of first reaction were searched. On a layer those were up to three sorts at what is left of the surface, and one attack on the inhibitor.", "known_errors": "Such calculations failed our test of whether they predict a measured selectivity. A kinetic rule, which we fixed beforehand, turned their energies into a call of growth on one surface, on the other, or with no selectivity. It was right for 22 of 50 published cases (44%), where always saying “no selectivity” is right for 25. Of the 25 selective cases it got 6 and had 3 backwards, and it called 9 of the other 25 selective. Where all the functionals agreed it was right for 19 of 38. On 24 further cases it got 11, as does that same guess. This tests the slabs, the energies and that rule together, and says nothing of any one energy's accuracy. The simpler comparisons of rates that are given here weren't tested themselves, and neither they nor the methods' agreement should be read as a forecast of whether or where a film grows. Each surface is one small, ideal patch, which is taken to stay as it is. A rate is that of the most reactive site that was found, however scarce, so a face with few such sites can seem as reactive as one with many. Steps, grain boundaries, dirt, later reactions, the precursor's decomposition in the gas and the growth of nuclei are left out, so a ratio of first steps' rates isn't a film's selectivity. This method's transition states missed our check against measurements: r²SCAN+rVV10 put 18 of 19, mostly of small molecules on silicon and metals, lower against the gas than experiments do, and was off by 0.38 eV on average (76% of their mean size, or 3.7 decades in a rate at 250 °C), and rev-vdW-DF2 by 0.30 eV (59%). A second check judged r²SCAN+rVV10's mean errors by pass marks that we fixed beforehand. Its measurements are mostly of small molecules, and its desorptions mostly of weakly bound ones, near 200 K. The 55 free-energy barriers to desorption from metals were 22% off, mostly too high, which passes, but is no better than guessing one value for all (rev-vdW-DF2 was 30% off, mostly too low, and misses). Without Au and Ag r²SCAN+rVV10's error is 32%, which would miss. The 31 on bare oxides and graphite were 18% off, which passes (rev-vdW-DF2 was 29% off, and misses). The 20 prefactors of desorption were 1.5 decades off, mostly too high, which only just passes, but is no better than guessing one value for all. The 16 free-energy barriers to a first reaction on metals were 26% off, mostly too low, which misses (rev-vdW-DF2 was 26% off, mostly too low, and misses). The 14 free-energy barriers to a layer's decomposition on metals were 51% off, mostly too high, which misses, and is no better than guessing one value for all (rev-vdW-DF2 was 50% off, and misses). The worst was four times too high, in a perfect layer that left its fragments no free site, and 3 more layers gave no value. The 10 chances that a precursor reacts at a collision were 4.2 decades off, too high in 8, which misses, and is no better than guessing one value for all (rev-vdW-DF2 was 4.0 decades off, too high in 8, and misses). About half of those references are our estimates from the dose that saturates a face, whereas the calculation is for its best site. The 12 chances that H₂ or CH₄ reacts at a collision with a metal were 1.6 decades off, too high in 12, which passes (rev-vdW-DF2 was 1.0 decades off, too high in 10, and passes). The 43 full layers' densities were 27% off, which misses. On metals the outcome was right for 42 of 43 molecules that react on heating, and 18 of 27 that leave whole, which misses. Another 5 of its slowest cases hadn't ended. No rate was checked for a precursor of Mo, Ru or Hf, on a native oxide, or for any precursor on a layer.", "definitions": "Energies are electronic ones, in eV, with no zero-point term. A binding energy, a top and a reaction energy count from the surface and the molecule apart, and are negative where they lie lower. A reaction's top is its highest saddle, or what stands in for one, and its products may lie higher still. Its barrier is that top above the whole molecule's bound state, as it's given. No barrier was searched between that state and the gas or a path's start, so the desorption barrier is taken as the binding's size. A reaction's values are those of the site where its path was followed, and its product may lie lower at another. A table of the fastest reaction's rates takes each method's own fastest at each temperature. But on a layer each reaction's way in from the gas was followed too, and gives the top where it's the harder step. A layer's loss counts from the intact layer, with any co-reactant apart. It's that of one of the better-held molecules, so a weaker one may go sooner, and the last ones later. A method that has no value for it is given r²SCAN+rVV10's in the fates. Those and the uptakes are a freshly dosed layer's, before any co-reactant. A star marks what is bound to the surface, and ·H a molecule or ligand that has taken up a hydrogen.", "rates": {"about": "Rates are by transition-state theory, from each named method's energies on r²SCAN+rVV10's structures, with a value for each temperature. The spread is the range of the methods' logarithms. rev-vdW-DF2 and optB88-vdW are close kin, so their agreement shows little. Gases are ideal, with their translation, rigid rotation, symmetry number and spin. Calculated vibrations are r²SCAN+rVV10's harmonic ones, of the whole molecule and of the surface's light atoms that it engages. A small imaginary one counts as real, and any under 50 cm⁻¹ is raised to that. Estimated vibrations come from a rule of ours, which turns a gas's rigid motions into soft vibrations and is fitted to calculated ones, so their prefactors are only typical ones. On 919 calculated states, most of them outside that fit, it misses the free energy's thermal part by 12% on average (about 13-fold in a rate at 280 °C), and by far more with bulky ligands, so it's shifted to match a like calculated state where there is one. For a bulky precursor that is bonded or reacting on an insulator's layer, that shift instead comes from fits of ours to how tightly its structure is held, made on about 4,000 calculated states. With each face left out in turn, they miss those states' thermal part by 5% on average (about threefold in a rate at 250 °C). They're less sure in the most crowded states, and at a top that is no saddle. On a conductor's layer the same fits are used, and are less sure, since they were made on insulators. They're corrected there by half of their mean miss on the clean face, for that precursor or else for others. Every site is taken to cover 0.2 nm², to match the calculated one, to ignore its neighbours and to trap each molecule that strikes it while it's empty. Desorption follows from that by detailed balance. “At once” marks a constant over kT/h, about 10¹³ s⁻¹, where this theory fails and no spread is given. A reaction's rate is how fast an unreacted site is converted for good, if that were its only reaction. A product can fall back until its by-product leaves, or until a further step uses it up, which is assumed to take a second. Only the time that a site spends unreacted is counted, so a rate can exceed that step's. A layer's group that leaves as a molecule counts as lost only once it's in the gas. An H atom that splits off an arriving molecule on a metal is assumed not to return. The rate includes the wait for a molecule, so it can't exceed the collisions, and methods that all reach that limit may still differ on the barrier. Tunnelling, other conformers and a weakly bound molecule's free gliding are left out, so the spread isn't the whole error. These are single steps on an ideal face, and not rates of growth.", "celsius": [150, 250, 350], "pressures_Pa": {"precursor": 10, "inhibitor": 100, "co-reactant": 100}}, "surfaces": {"Ru(0001)": {"is": "bare Ru(0001)", "work_function_eV": {"r²SCAN+rVV10": 5.15}}, "SnO₂": {"is": "hydroxylated rutile SnO₂(110), with 4.7 terminal OH and 4.7 bridging OH per nm²", "note": "Binding on this face changes with the number of layers. On the bare slab, split water is bound about 0.1 eV (6%) more weakly than with five or six.", "slab's_band_edges_from_the_vacuum_eV": {"r²SCAN+rVV10": {"highest_filled": -7.49, "lowest_empty": -5.2}, "HSE06-D3(BJ)": {"highest_filled": -8.39, "lowest_empty": -5.0}}}}, "precursor_on_the_clean_surfaces": {"Ru(0001)": {"cell": "1.01 nm², 64 atoms before the gas, 3×3 k-points and 540 eV", "doubts": ["Some of these results are doubtful; see the notes after them."], "whole_molecule": {"held_by": "10 bonds between its C and the face's Ru, 3 bonds between its Ru and the face's Ru and 1 bond between its O and the face's Ru", "shortest_distances_Å": {"its C to the face's Ru": 2.0, "its Ru to the face's Ru": 2.66, "its O to the face's Ru": 2.19}, "its_most_stretched_bond": "Ru–C, by 61%", "bader_charge_of_the_bound_molecule_e": -1.39, "binding_energy_eV": {"r²SCAN+rVV10": -4.17, "rev-vdW-DF2": -3.54, "optB88-vdW": -3.2, "spread": "0.97 eV (23%)"}, "vibrations": "calculated", "desorption": {"log10_prefactor_per_second_at_250_C": 18.9, "log10_rate_constant_per_second": {"r²SCAN+rVV10": [-32.3, -22.5, -15.8], "rev-vdW-DF2": [-24.7, -16.3, -10.7], "optB88-vdW": [-20.7, -13.1, -8.0], "spread": [11.6, 9.4, 7.8]}}}, "fastest_reaction_by_r²SCAN+rVV10_at_250_C": {"equation": "Ru(tmm)(CO)₃ → C₇H₅O₃Ru* + H*, by C–H scission", "doubts": ["Its top is the highest structure on the lowest way through all that DFT's search calculated, and may be no true saddle.", "Some of these results are doubtful; see the notes after them."], "sort": "scission of one of its C–H bonds", "lengths_at_its_top_Å": {"C–H, parting": 1.57}, "bader_charge_of_the_gas's_atoms_at_its_end_e": -1.74, "reaction_energy_eV": {"r²SCAN+rVV10": -4.55, "rev-vdW-DF2": -3.88, "optB88-vdW": -3.49, "spread": "1.06 eV (23%)"}, "vibrations": "calculated", "log10_prefactor_per_second_at_250_C": 13.1, "notes_on_the_results": {"doubts": ["An approximate top stands in for its transition state, so its rate is rough."]}}, "other_reactions": [{"equation": "Ru(tmm)(CO)₃ → Ru(tmm)(CO)₂* + CO*", "doubts": ["Some of these results are doubtful; see the notes after them."], "r²SCAN+rVV10": {"reaction_energy_eV": -4.26}, "notes_on_the_results": {"doubts": ["At 250 °C its product mostly falls back.", "Its top has no imaginary vibration among the atoms that were moved, so it's very flat, or needs more of the face to move.", "Its reaction energy is that of a lower form of the product, to which no way was calculated."]}}], "notes_on_the_results": {"doubts": ["The bound molecule has a bond far longer than in the gas (Ru–C, by 61%), so it's only loosely called whole. Its binding, and the barriers that count from it, are those of a molecule that has already opened or partly come apart."]}}, "SnO₂": {"cell": "1.29 nm², 180 atoms before the gas, 1×1 k-points and 540 eV", "whole_molecule": {"held_by": "no bond or hydrogen bond, going by distances", "shortest_distances_Å": {"its C to the face's H": 2.52}, "bader_charge_of_the_bound_molecule_e": 0.0, "binding_energy_eV": {"r²SCAN+rVV10": -0.56, "rev-vdW-DF2": -0.44, "optB88-vdW": -0.64, "HSE06-D3(BJ)": -0.61, "ωB97M-V": -0.57, "spread": "0.20 eV (36%)"}, "vibrations": "calculated", "desorption": {"log10_prefactor_per_second_at_250_C": 16.9, "log10_rate_constant_per_second": {"r²SCAN+rVV10": [11.6, 12.6, "at once"], "rev-vdW-DF2": ["at once", "at once", "at once"], "optB88-vdW": [10.6, 11.8, 12.6], "HSE06-D3(BJ)": [11.0, 12.2, 12.9], "ωB97M-V": [11.4, 12.5, "at once"]}}}, "fastest_reaction_by_r²SCAN+rVV10_at_250_C": {"equation": "O–H* + Ru(tmm)(CO)₃ → O–Ru(CO)₃(tmm·H)*", "doubts": ["Its top is the highest structure on the lowest way through all that DFT's search calculated, and may be no true saddle.", "Some of these results are doubtful; see the notes after them."], "sort": "addition of the face's O–H to its tmm ligand and its Ru", "lengths_at_its_top_Å": {"O–H, parting": 0.99, "H–C, forming": 2.46, "Ru–O, forming": 2.74}, "bader_charge_of_the_gas's_atoms_at_its_end_e": 0.73, "reaction_energy_eV": {"r²SCAN+rVV10": -0.88, "rev-vdW-DF2": -0.65, "optB88-vdW": -0.96, "HSE06-D3(BJ)": -0.85, "ωB97M-V": -1.0, "spread": "0.35 eV (40%)"}, "vibrations": "calculated", "log10_prefactor_per_second_at_250_C": 12.4, "notes_on_the_results": {"doubts": ["An approximate top stands in for its transition state, so its rate is rough.", "A stretch of that way, between two like minima, has no located saddle, and a higher one may lie there.", "Its reaction energy is that of a lower form of the product, to which no way was calculated."]}}, "other_reactions": [{"equation": "Ru(tmm)(CO)₃ → Ru(tmm)(CO)₂* + CO", "r²SCAN+rVV10": {"reaction_energy_with_the_by_product_in_the_gas_eV": 0.82}}]}}, "inhibitor_on_the_clean_surfaces": {"Ru(0001)": {"cell": "1.01 nm², 64 atoms before the gas, 3×3 k-points and 510 eV", "whole_molecule": {"held_by": "2 bonds between its S and the face's Ru", "shortest_distances_Å": {"its S to the face's Ru": 2.3}, "bader_charge_of_the_bound_molecule_e": -0.01, "binding_energy_eV": {"r²SCAN+rVV10": -2.08, "rev-vdW-DF2": -1.77, "optB88-vdW": -1.71, "spread": "0.37 eV (18%)"}, "vibrations": "calculated", "desorption": {"log10_prefactor_per_second_at_250_C": 18.3, "log10_rate_constant_per_second": {"r²SCAN+rVV10": [-5.8, -1.2, 1.9], "rev-vdW-DF2": [-2.1, 1.8, 4.5], "optB88-vdW": [-1.4, 2.4, 4.9], "spread": [4.4, 3.6, 3.0]}}}, "fastest_reaction_by_r²SCAN+rVV10_at_250_C": {"equation": "BuSH → SBu* + H*, by S–H scission", "sort": "scission of its S–H bond", "lengths_at_its_top_Å": {"S–H, parting": 1.4}, "bader_charge_of_the_gas's_atoms_at_its_end_e": -0.54, "reaction_energy_eV": {"r²SCAN+rVV10": -3.55, "rev-vdW-DF2": -3.14, "optB88-vdW": -3.02, "spread": "0.53 eV (15%)"}, "vibrations": "calculated", "log10_prefactor_per_second_at_250_C": 12.3}, "other_reactions": [{"equation": "BuSH → C₄H₉S* + H*, by C–H scission", "doubts": ["Some of these results are doubtful; see the notes after them."], "r²SCAN+rVV10": {"reaction_energy_eV": -2.51}, "notes_on_the_results": {"doubts": ["Its reaction energy is that of a lower form of the product, to which no way was calculated."]}}]}, "SnO₂": {"cell": "1.29 nm², 180 atoms before the gas, 1×1 k-points and 540 eV", "whole_molecule": {"held_by": "1 hydrogen bond between its S and the face's H", "shortest_distances_Å": {"its S to the face's H": 2.29}, "bader_charge_of_the_bound_molecule_e": 0.05, "binding_energy_eV": {"r²SCAN+rVV10": -0.67, "rev-vdW-DF2": -0.6, "optB88-vdW": -0.8, "HSE06-D3(BJ)": -0.71, "spread": "0.20 eV (30%)"}, "vibrations": "calculated", "desorption": {"log10_prefactor_per_second_at_250_C": 17.1, "log10_rate_constant_per_second": {"r²SCAN+rVV10": [10.4, 11.7, 12.6], "rev-vdW-DF2": [11.3, 12.4, "at once"], "optB88-vdW": [8.9, 10.5, 11.6], "HSE06-D3(BJ)": [9.9, 11.3, 12.2], "spread": [2.4, 1.9, null]}}}, "fastest_reaction_by_r²SCAN+rVV10_at_250_C": {"equation": "OH* + BuSH → SBu* + H₂O", "sort": "condensation of its S–H with the face's O–H group", "lengths_at_its_top_Å": {"S–H, parting": 1.9, "H–O, forming": 1.02, "Sn–S, forming": 3.11}, "reaction_energy_with_the_by_product_in_the_gas_eV": {"r²SCAN+rVV10": -0.14, "rev-vdW-DF2": -0.15, "optB88-vdW": -0.26, "HSE06-D3(BJ)": -0.37, "spread": "0.23 eV (164%)"}, "the_same_with_the_product_settled_to_a_lower_form_which_the_rates_do_not_use_eV": {"r²SCAN+rVV10": -0.26, "rev-vdW-DF2": -0.26, "optB88-vdW": -0.36, "HSE06-D3(BJ)": -0.49, "spread": "0.23 eV (88%)"}, "desorption_barrier_of_the_by_product_eV": {"r²SCAN+rVV10": 0.58, "rev-vdW-DF2": 0.52, "optB88-vdW": 0.56, "HSE06-D3(BJ)": 0.55, "spread": "0.06 eV (10%)"}, "vibrations": "calculated", "log10_prefactor_per_second_at_250_C": 11.3}}}, "inhibitor_layers": {"Ru(0001)": {"form": "a layer of C₄H₉S from BuSH, held by S–Ru bonds (BuSH → C₄H₉S* + ½ H₂)", "molecules_in_the_cell": 9, "molecules_per_nm2": 5.7, "height_Å": 7.7, "bonds_to_the_face": {"S–Ru": {"for_each_molecule": 2.8, "mean_Å": 2.37}}, "share_of_the_face_hidden_from_above": 0.99, "widest_opening_from_above_Å": 0.2, "widest_opening_with_one_missing_Å": 2.3, "energy_of_adding_the_first_eV": {"r²SCAN+rVV10": -2.93, "rev-vdW-DF2": -2.64, "optB88-vdW": -2.6, "spread": "0.33 eV (11%)"}, "loss_by_heat": {"equation": "C₄H₉S* → C₄H₉* + S*", "doubts": ["Some of these results are doubtful; see the notes after them."], "reaction_energy_eV": {"r²SCAN+rVV10": 0.16, "rev-vdW-DF2": 0.11, "optB88-vdW": 0.09, "spread": "0.07 eV (44%)"}, "vibrations": "calculated and estimated", "log10_rate_of_crossing_its_top_per_molecule_per_second": {"r²SCAN+rVV10": [4.7, 6.3, 7.4], "rev-vdW-DF2": [5.4, 6.8, 7.8], "optB88-vdW": [5.0, 6.5, 7.6], "spread": [0.7, 0.5, 0.4]}, "notes_on_the_results": {"doubts": ["By r²SCAN+rVV10 at 250 °C its product mostly falls back, so its rate of crossing is an upper limit on its decomposing by this path.", "In C₄H₉S* → C₄H₉* + S* nothing was followed to the gas. Its products were reached by no joined path, and may still lie far above their lowest places. So the molecule may decompose nearly as fast as it crosses that top.", "Its reaction energy is that of a lower form of the product, to which no way was calculated.", "The layer is crowded, in that its weakest molecule gains 1.0 eV less than a lone one in r²SCAN+rVV10. Any one molecule's loss can relieve that, so a fast loss may only thin the layer.", "Some states of C₄H₉S* → C₄H₈ + SH* were found at another of the layer's molecules than its first path, so the atoms that are listed for those may be a bystander's."]}}, "loss_by_H₂": {"equation": "C₄H₉S* + H₂ → BuSH + H*", "doubts": ["Some of these results are doubtful; see the notes after them."], "note": "In r²SCAN+rVV10 its top is crossed far faster than this, and the rate is set by the escape of what leaves.", "reaction_energy_with_the_by_product_adsorbed_eV": {"r²SCAN+rVV10": 0.46, "rev-vdW-DF2": 0.58, "optB88-vdW": 0.65, "spread": "0.19 eV (41%)"}, "reaction_energy_with_the_by_product_in_the_gas_eV": {"r²SCAN+rVV10": 1.57, "rev-vdW-DF2": 1.49, "optB88-vdW": 1.74, "spread": "0.25 eV (16%)"}, "vibrations": "calculated", "log10_rate_per_molecule_per_second": {"r²SCAN+rVV10": [-9.5, -5.2, -2.9], "rev-vdW-DF2": [-7.8, -4.5, -2.4], "optB88-vdW": [-10.8, -6.9, -4.3], "spread": [3.0, 2.4, 1.9]}, "notes_on_the_results": {"doubts": ["Another proposed path, which might be lower, came to nothing in DFT.", "A stretch of its way has no located saddle, and a higher one may lie there.", "Its saddle is very loose, or another motion's.", "This is of H₂'s binding. No bound state of the whole molecule was found.", "The layer is crowded, in that its weakest molecule gains 1.0 eV less than a lone one in r²SCAN+rVV10. Any one molecule's loss can relieve that, so a fast loss may only thin the layer."]}}}, "SnO₂": {"form": "a layer of C₄H₉S from BuSH, held by S–Sn bonds, in place of some of the face's OH (BuSH + OH* → C₄H₉S* + H₂O)", "molecules_in_the_cell": 4, "molecules_per_nm2": 3.1, "height_Å": 4.2, "bonds_to_the_face": {"S–Sn": {"for_each_molecule": 1.0, "mean_Å": 2.48}}, "share_of_the_face_hidden_from_above": 0.9, "widest_opening_from_above_Å": 1.3, "widest_opening_with_one_missing_Å": 4.3, "face's_protons_left_in_the_cell": {"O–H": 8}, "energy_of_adding_the_first_eV": {"r²SCAN+rVV10": -0.26, "rev-vdW-DF2": -0.27, "optB88-vdW": -0.37, "HSE06-D3(BJ)": -0.49, "spread": "0.23 eV (88%)"}, "notes_on_the_results": {"doubts": ["By r²SCAN+rVV10 this form wouldn't be taken up in 100 s at 100 Pa and then stay for a second, between 100 and 300 °C, so the layer may not form."]}}}, "precursor_on_a_full_layer": {"Ru(0001)": {"note": "These take the layer as given, though r²SCAN+rVV10 doesn't show it to stay at 150 or 250 or 350 °C.", "whole_molecule": {"held_by": "no bond or hydrogen bond, going by distances", "shortest_distances_Å": {"its C to an inhibitor's H": 2.79}, "height_of_its_Ru_above_the_undisturbed_layer's_highest_heavy_atom_Å": 3.1, "bader_charge_of_the_bound_molecule_e": -0.01, "binding_energy_eV": {"r²SCAN+rVV10": -0.4, "rev-vdW-DF2": -0.31, "optB88-vdW": -0.5, "spread": "0.19 eV (48%)"}, "vibrations": "estimated", "desorption": {"log10_rate_constant_per_second": {"r²SCAN+rVV10": ["at once", "at once", "at once"], "rev-vdW-DF2": ["at once", "at once", "at once"], "optB88-vdW": [12.9, "at once", "at once"]}}}}, "SnO₂": "It wasn't calculated, since this layer isn't shown to stay at any of these temperatures, by any of the methods."}, "precursor_on_a_layer_with_one_molecule_missing": {"Ru(0001)": {"note": "These take the layer as given, though r²SCAN+rVV10 doesn't show it to stay at 150 or 250 or 350 °C.", "not_searched": ["The products of scission of its Ru–CO bond didn't keep their bonds as DFT relaxed them."], "whole_molecule": {"held_by": "no bond or hydrogen bond, going by distances", "shortest_distances_Å": {"its H to an inhibitor's H": 2.17}, "height_of_its_Ru_above_the_undisturbed_layer's_highest_heavy_atom_Å": 2.1, "bader_charge_of_the_bound_molecule_e": -0.01, "binding_energy_eV": {"r²SCAN+rVV10": -0.52, "rev-vdW-DF2": -0.46, "optB88-vdW": -0.69, "spread": "0.23 eV (44%)"}, "vibrations": "estimated", "desorption": {"log10_rate_constant_per_second": {"r²SCAN+rVV10": [12.7, "at once", "at once"], "rev-vdW-DF2": ["at once", "at once", "at once"], "optB88-vdW": [10.6, 12.0, 12.8]}}}, "fastest_reaction_by_r²SCAN+rVV10_at_250_C": {"equation": "Ru(tmm)(CO)₃ → C₇H₅O₃Ru* + H*, by C–H scission", "doubts": ["Some of these results are doubtful; see the notes after them."], "sort": "scission of one of its C–H bonds", "lengths_at_its_top_Å": {"C–H, parting": 1.51}, "reaction_energy_eV": {"r²SCAN+rVV10": -0.26, "rev-vdW-DF2": 0.15, "optB88-vdW": -0.02, "spread": "0.41 eV (158%)"}, "vibrations": "estimated", "log10_prefactor_per_second_at_250_C": 11.2, "notes_on_the_results": {"doubts": ["By r²SCAN+rVV10 at 250 °C its H could return within a second, so its rate holds only if that H is carried off.", "Its saddle wasn't followed down to the reactants and the products."]}}, "other_reactions": [{"doubts": ["Some of these results are doubtful; see the notes after them."], "r²SCAN+rVV10": {"reaction_energy_with_the_by_product_in_the_gas_eV": 0.19}, "notes_on_the_results": {"doubts": ["Its top is a constrained structure, and no saddle.", "Its top is a structure with its bonds held at the far end of the learned potential's path, which was still rising there.", "The path was still rising at its top, so the true one may be higher, unless that rise was only the springs' strain.", "In the learned potential its products didn't keep the equation's bonds while they lay together on the surface, so only their energy apart is given.", "Other bonds changed too, or an inhibitor was pushed up, and the energies include that."]}}]}, "SnO₂": "It wasn't calculated, since this layer isn't shown to stay at any of these temperatures, by any of the methods."}, "comparison": {"about": "These are calculated steps on ideal slabs, and no forecast of whether or where a film grows, even where the methods agree. A rule that we built on such steps called 22 of 50 published cases of selective deposition rightly (44%), where always saying “no selectivity” gets 25. What follows comes from the same states as the rates above. The precursor's uptake is how often an empty site gains it for at least a second. Where the bound molecule stays that long, every collision is assumed to count, less any that a calculated saddle before that state turns back. Otherwise it's the collisions times the chance of its likeliest reaction that leaves its central atom there. It has a range where a product can fall back or carry that atom off, or where the whole molecule, if it ignored its neighbours, would fill most sites but leaves within a second, as the further step that uses that state up takes a second or no time. Where r²SCAN+rVV10 has a by-product leave within that second, its calculated exit is the further step, and gives no range. By our own criterion the inhibitor stays where a lone molecule takes the layer's form within 100 s at 100 Pa, and then can't return to the gas within a second. A form that loses an H to a metal, or an acidic one to a bare metallic nitride's N or a metal's adsorbed O (whose hop to the metal is assumed), stays instead unless it's over 0.2 eV uphill in free energy, with that H adsorbed or gone as H₂ at 0.1 Pa, and always where we lack the H's energy. The layer is then taken to be complete, unless heat removes one of its molecules, or takes one over the top of a scission on a metal (other than a β hydrogen's), within a second, which may only thin it, and the precursor then has no rate. Nor has it where a form that wouldn't last crosses such a top, or loses one of two fragments other than H, sooner than it returns to the gas. Otherwise, where no form stays the surface is taken to be clean, though a few molecules may still break there, and where only another form does, whose layer wasn't calculated, the precursor has no rate. A layer is full by our own cut-off on what a further molecule gains, and a missing molecule's site is as it was before the inhibitor came. Further bonds, cross-links and reactions of a molecule's leftover ligands are left out, and only a few sorts of loss were searched. A form that has given off a by-product is assumed not to return, though on a hydroxylated oxide it might, by taking a neighbouring OH's proton.", "the_inhibitor's_fate": {"Ru(0001)": {"r²SCAN+rVV10": ["thins or decomposes", "thins or decomposes", "thins or decomposes"], "rev-vdW-DF2": ["thins or decomposes", "thins or decomposes", "thins or decomposes"], "optB88-vdW": ["thins or decomposes", "thins or decomposes", "thins or decomposes"]}, "SnO₂": {"r²SCAN+rVV10": ["reacts too slowly to stay", "reacts too slowly to stay", "reacts too slowly to stay"], "rev-vdW-DF2": ["reacts too slowly to stay", "reacts too slowly to stay", "reacts too slowly to stay"], "optB88-vdW": ["reacts too slowly to stay", "reacts too slowly to stay", "reacts too slowly to stay"], "HSE06-D3(BJ)": ["reacts too slowly to stay", "reacts too slowly to stay", "reacts too slowly to stay"]}}, "log10_of_the_precursor's_uptake_on_Ru(0001)_over_that_on_SnO₂": {"without the inhibitor": {"r²SCAN+rVV10": [11.8, 10.9, "9.5 to 11.8"], "rev-vdW-DF2": [12.2, "10.6 to 12.9", "9.6 to 13.7"], "optB88-vdW": [8.8, "7.9 to 9.9", "7.3 to 11.2"], "spread": [3.4, 3.0, 2.5]}}, "at_250_C": {"the inhibitor": "By r²SCAN+rVV10, on Ru(0001) the inhibitor thins or decomposes, and on SnO₂ it reacts too slowly to stay. On Ru(0001) heat breaks up a better-held molecule of the layer in very roughly 10^-6 s (C₄H₉S* → C₄H₉* + S*, +0.2 eV), though its fragments may rejoin. What that leaves can differ from the calculated gap.", "without the inhibitor": "By r²SCAN+rVV10, on Ru(0001) the precursor binds by 4.2 eV and stays, and is assumed to be taken up at every collision, which is an upper limit, as any barrier on its way in is left out. On Ru(0001) its bound state already has a bond far longer than in the gas, and so is partly reacted. On SnO₂ the precursor is taken up by reacting (O–H* + Ru(tmm)(CO)₃ → O–Ru(CO)₃(tmm·H)*), at very roughly 10^-7 s⁻¹. On SnO₂ the top is approximate, so the rate is rough. On SnO₂ part of that reaction's way has no calculated top, so the rate may be too high. Its calculated uptake is at least tenfold faster on Ru(0001) by all 3 methods."}}, "run_times": {"about": "Measured hours of all the calculations that this pair draws on, most of which other records share. A card is a GPU.", "programs": ["dft", "dft", "PET-MAD-S 1.6.0", "dft-python", "simple-dftd3 1.7"], "r²SCAN+rVV10": {"core_hours": 2268.09}, "rev-vdW-DF2": {"core_hours": 321.39}, "optB88-vdW": {"core_hours": 324.82}, "HSE06-D3(BJ)": {"core_hours": 80.55}, "ωB97M-V": {"core_hours": 59.12, "card_hours": 0.01}, "searches, and other runs": {"core_hours": 1004.65, "card_hours": 0.3}}}